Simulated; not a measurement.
{"formula": "Y2Cr2O7", "space_group": "I4_1/a", "property": "lattice thermal conductivity", "of": {"temperature_K": 300}, "method": {"name": "the phonons' Boltzmann equation with three-phonon, four-phonon and isotope scattering but none by spins, and wave-like tunnelling between branches, on forces from r²SCAN+U", "program": "The DFT code, phono3py 4.13 and FourPhonon 1.3, with our own scripts for the force constants", "known_error": "Our test against measurement left out runs that failed such a check."}, "notes": ["The crystal is taken as perfectly ordered, and any mixing of its elements on one kind of site, as in a solid solution, would usually lower the conductivity, and greatly if their masses differ widely.", "The forces are those of the ferromagnetic state that was calculated, at 0 K. Heat that the spins carry is left out, and so is their scattering of phonons. That scattering would lower the lattice's part, above all where the spins are disordered. In our test at 300 K, MnF₂, MnO and MnTe, and NiO and Fe₂O₃ with a U, came out at 0.7 to 1.4 times their measured conductivities, but Cr₂O₃ at 3.4 times.", "Wavevectors q are in the reciprocal axes of the conventional cell.", "The remaining notes are on the crystal's structure and ground state.", "r²SCAN+U can choose the wrong magnetic order, or give one to a crystal that really has none."], "caution": "Some of these results are doubtful; see the notes after them.", "values": {"conductivity_W_per_m_K": null}, "structure": {"origin_choice": 2, "cell": {"a": 7.036, "c": 9.936}, "sites": [["Y", "8c", 0, 0, 0], ["Cr", "8d", 0, 0, 0.5], ["O", "4a", 0, 0.25, 0.125], ["O", "8e", 0, 0.25, 0.422], ["O", "16f", 0.2021, 0.0471, 0.6306]], "relaxed_in": "r²SCAN+U (U = 1 eV on Cr)", "starting_structure": "a calculated one from the Alexandria database"}, "ground_state": {"method": "r²SCAN+U", "program": "dft", "energy_above_hull_meV_per_atom": 38, "magnetic_order": "ferromagnetic"}, "notes_on_the_results": {"notes": ["The conductivity isn't settled, since the fitted force constants miss the cubic forces by 34.4%, where the limit is 25%. That is a failure of the fit, which in a magnet or a metal can come of the electrons changing their state as the atoms move.", "Its phonons' widths are on average 8.2% of their frequencies, where we trust this perturbation theory only up to 8%. The solution itself came to 1.84 W/(m K), as a mean over directions. That and the figures below may be far off, and count as no values. In our tests, crystals that were too anharmonic mostly came out at 0.4 to 0.9 times their measured conductivities, but CuI at 4 times. The force constants were fitted to the forces in 64 randomly displaced supercells, with Born charges found by perturbation theory with PBEsol+U, on the crystal as relaxed in that, with a U of 2.8 eV on Cr.", "By direction, the solution came to 1.94 W/(m K) in the plane of a and b, and 1.63 along c.", "The heat capacity is 2.86 MJ/(m³ K). In displacements as large as classical thermal motion's, the cubic forces are 15% of the harmonic ones. The strongest bonds set that figure, which says little of a loosely held atom. Over all the modes, most of which carry little heat, the phonons' widths are on average 8.2% of their frequencies. Four-phonon collisions make 16% of the scattering of those that carry the heat.", "Half of the heat is carried by phonons below 103 cm⁻¹, and nine tenths below 385, in a spectrum that reaches 708. Half is carried by free paths of over 1.5 nm, in modes that hold 2.2% of the heat capacity. Half is carried by phonons that are faster than 2.9 km/s, and half by those that live longer than 0.66 ps. These medians follow whichever modes still carry the heat, so more scattering can raise them.", "By frequency, in steps of 50 cm⁻¹ from zero, the shares of the heat are 19, 31, 9, 11, 9, 4, 5, 4, 3 and 2%, with 4% above 500. By branch, counted from the lowest at each wavevector, the first 6 carry 9, 12, 3, 3, 4 and 21%, and the other 60 together 49%.", "These are the 8 modes with the largest shares of the heat on this mesh of 250 wavevectors, each with its number of equivalent wavevectors, its frequency, speed and lifetime, and their joint share: branch 6 at q = (1/5, 0, 1/5), ×8, 86 cm⁻¹, 6.4 km/s, 2.4 ps, 9.1%; branch 6 at q = (1/5, 0, 0), ×4, 71 cm⁻¹, 6.7 km/s, 2.8 ps, 7.7%; branch 2 at q = (1/5, 0, 0), ×4, 43 cm⁻¹, 4.0 km/s, 5.7 ps, 5.4%; branch 1 at q = (1/5, 0, 0), ×4, 38 cm⁻¹, 3.8 km/s, 5.4 ps, 4.6%; branch 2 at q = (1/5, 0, 1/5), ×8, 48 cm⁻¹, 3.2 km/s, 3.2 ps, 3.1%; branch 6 at q = (1/5, 1/5, 0), ×4, 100 cm⁻¹, 5.6 km/s, 1.7 ps, 2.6%; branch 2 at q = (0, 0, 1/5), ×2, 27 cm⁻¹, 3.7 km/s, 6.9 ps, 1.8%; branch 1 at q = (0, 0, 1/5), ×2, 27 cm⁻¹, 3.7 km/s, 6.9 ps, 1.8%. The modes nearest Γ also stand for the longer waves that the mesh misses, so their shares, and those of the lowest frequencies, depend on the mesh. The four-phonon rates are sampled at random, so the lifetime and share of a mode that is scattered mostly that way can be far off.", "It would be 26% higher without four-phonon scattering, the same with one isotope of each element, and the same by relaxation times. Tunnelling between modes gives 50% of it, or 0.92 W/(m K), which is left out of the shares of the heat above. Our own correction for the longest sound waves, which phono3py's mesh samples poorly, gives 8% of the conductivity. In grains of 100 nm, whose walls scatter every phonon, it is 1.76 W/(m K), or 96% as much. That includes 0.92 W/(m K) of tunnelling, which was calculated again with the walls' scattering added to the modes' widths. Of the heat in those grains, tunnelling aside, half is carried below 116 cm⁻¹ and nine tenths below 395, and the lowest three branches carry 21%. With tunnelling, the conductivity within such a grain is 1.85 W/(m K) along a, 1.85 along b and 1.59 along c. Tunnelling isn't calculated again for the mean values without four-phonon scattering and with one isotope of each element, but is held at 0.92 W/(m K).", "By the fitted force constants, the lowest optical mode at Γ is 47 cm⁻¹, with 89% of its kinetic energy on Y; and the lowest mode of the waves that double the cell, at q = (1/2, 0, 1/2), is 52 cm⁻¹, with 98% of its kinetic energy on Y. A mode can be low because its atoms are heavy, so these shares needn't show which atom is held most loosely.", "At 300 K its phonons are strongly damped. Heat then also shifts their frequencies, which is left out, and can change the value by a third or more.", "A separate calculation of its harmonic spectrum, by frozen waves, found no imaginary mode at its own wavevectors.", "The remaining notes are on the crystal's structure and ground state.", "Learned potentials relaxed some other structures of this formula and put them higher, and DFT didn't calculate them, so one may still be lower.", "In our tests on oxides of tetravalent or pentavalent Cr, so narrow a gap in r²SCAN with a U was typically a quarter of HSE06's. So it may be several times too narrow, though the only one that we could set against measurement was too wide."]}, "run_times": {"this_property": ["Drawing of randomly displaced supercells: 2 s on 4 vCPUs (AMD EPYC).", "r²SCAN+U single point, 68 runs (spin-polarised): from 65 s (66 atoms, 24 k-points) to 18 min (66 atoms, 32 k-points) on 16 vCPUs, summing to 7.3 h.", "PBEsol+U single point, 10 runs (22 atoms, spin-polarised): from 5 s (3×3×3 k-mesh, light settings) to 79 s (4×4×4 k-mesh) on 4 vCPUs (Intel Xeon), summing to 5.1 min.", "PBEsol+U single point (22 atoms, 6×6×6 k-mesh, spin-polarised): 12 s on 16 vCPUs (AMD EPYC).", "PBEsol+U search for the lowest filling of the orbitals, 2 runs (22 atoms, 2×2×2 k-mesh, spin-polarised, light settings): 6 to 81 s each on 4 vCPUs (Intel Xeon).", "PBEsol+U relaxation, 2 runs (22 atoms, spin-polarised): 12 s (4×4×4 k-mesh, 7 steps) and 14 s (192 k-points, 2 steps) on 16 vCPUs (AMD EPYC).", "PBEsol+U single point with band energies, 3 runs (22 atoms, 192 k-points, spin-polarised): from 11 s (bands at 29 k-points) to 59 s (bands at 78 k-points) on 16 vCPUs, summing to 83 s.", "PBEsol+U DFPT permittivity and Born charges with their ground state (22 atoms, 192 k-points, further k-points of its own for the field's response, spin-polarised): 2.9 min on 16 vCPUs (Intel Xeon).", "phono3py and FourPhonon, phonon Boltzmann transport with three-phonon scattering and randomly sampled four-phonon processes, after a fit of force constants to given forces (22 atoms, 250 three-phonon q-points): 3.7 min on 16 vCPUs (AMD EPYC).", "Together these used 120 vCPU-hours."]}}